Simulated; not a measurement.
{"formula": "Fe4Pt5Zn", "space_group": "P4/mmm", "property": "relaxed structure and formation energy", "method": {"name": "r²SCAN", "program": "our DFT code", "known_error": "On magnetic metals in our tests, it missed measured formation enthalpies by 0.08 eV per atom and volumes by 2% on average. Its competing phases and elements may have used any of our builds. Put on one zero, their energies agreed within 0.13 meV per atom in nine of ten, but about one magnetic run in fifty ended in another state."}, "notes": ["A learned potential took the relaxation's first steps, and DFT finished it. No distortion of lower symmetry was looked for, except any that an order of spins or orbitals brings, so the crystal may be unstable against one.", "The values with spin–orbit coupling rest on a further run, with no atom moved and the spins started along c. All the others leave it out. In our tests on six compounds, our DFT code and VASP differed by 0.01 eV per atom on average in the coupling's effect on the formation energy.", "The hull is built from a list of measured and predicted phases of these elements, in the same method. Most of those were relaxed by a learned potential and then loosely by DFT, which in a few left the potential's cell as it was.", "In our tests the cohesive energies of 22 transition metals missed by 0.4 eV per atom on average, and a compound carries its elements' errors in proportion.", "The states at the Fermi level are averaged over about 0.1 eV.", "A label such as Fe1 counts that element's sites, in the structure's order.", "The formation energy is relative to ferromagnetic bcc Fe, fcc Pt and hcp Zn.", "Our list of phases has no other structure of this formula, so none was compared.", "r²SCAN puts the magnetic metals Cr, Fe and Co too low in energy beside many of their compounds, so one that has been made can seem unstable, most of all where that element is among its competing phases. In our tests, the formation energies of CoSb, Co₂P, Zr₂Co, HfCo₂, FeGe, FeSi and Cr₃Si lay about 0.1 to 0.2 eV per atom above measured ones, but those of Pt's alloys with Cr or Fe (CrPt₃, FePt, FePt₃ and Fe₃Pt) lay about as far below.", "r²SCAN can give a metal moments that are too large, or that the real one lacks, and can choose the wrong order."], "values": {"formation_energy_eV_per_atom": -0.395, "energy_above_hull_meV_per_atom": 4, "cohesive_energy_eV_per_atom": 5.25, "band_gap_eV": 0.0, "states_at_fermi_level_per_eV_per_atom": 0.54, "unenhanced_sommerfeld_coefficient_mJ_per_K2_per_mol_of_atoms": 1.28, "density_g_per_cm3": 15.05, "volume_Å3_per_atom": 13.95, "magnetic_order": "ferromagnetic", "kind_of_order_is_decided_in_this_method": true, "net_moment_μB_per_formula_unit": 14.47, "formation_energy_with_spin_orbit_eV_per_atom": -0.377, "band_gap_with_spin_orbit_eV": 0.0, "states_at_fermi_level_with_spin_orbit_per_eV_per_atom": 0.54, "dimensions_of_bonding": 3, "is_polar": false, "nearest_neighbours_Å": {"Fe–Pt": 2.67, "Pt–Zn": 2.67}, "neighbours": {"Fe1": "8 Pt at 2.68 Å and 4 Fe at 2.76 Å [cuboctahedron]", "Fe2": "8 Pt (4 at 2.67 and 4 at 2.68 Å) and 4 Fe at 2.76 Å [cuboctahedron]", "Pt1": "8 Fe at 2.68 Å and 4 Pt at 2.76 Å [cuboctahedron]", "Pt2": "8 Fe at 2.68 Å and 4 Pt at 2.76 Å [cuboctahedron]", "Pt3": "4 Fe at 2.67 Å, 4 Zn at 2.67 Å and 4 Pt at 2.76 Å [cuboctahedron]", "Zn": "8 Pt at 2.67 Å and 4 Zn at 2.76 Å [cuboctahedron]"}, "shortest_distances_of_other_pairs_Å": {"Fe–Zn": 3.65}, "lowest_mixture_of_other_formulas": [{"formula": "FePt", "space_group": "P4/mmm", "share_of_atoms": 0.8, "formation_energy_eV_per_atom": -0.341, "structure_is_from": "the Materials Project"}, {"formula": "PtZn", "space_group": "P4/mmm", "share_of_atoms": 0.2, "formation_energy_eV_per_atom": -0.632, "structure_is_from": "the Materials Project"}], "energy_above_that_mixture_meV_per_atom": 4}, "structure": {"cell": {"a": 2.756, "c": 18.362}, "sites": [["Fe", "2g", 0, 0, 0.1004], ["Fe", "2g", 0, 0, 0.301], ["Pt", "1c", 0.5, 0.5, 0], ["Pt", "2h", 0.5, 0.5, 0.2008], ["Pt", "2h", 0.5, 0.5, 0.4003], ["Zn", "1b", 0, 0, 0.5]], "relaxed_in": "r²SCAN", "before_relaxation": {"source": "a calculated one from the Alexandria database", "space_group": "P4/mmm", "cell": {"a": 2.76, "c": 18.604}, "sites": [["Fe", "2g", 0, 0, 0.1001], ["Fe", "2g", 0, 0, 0.3], ["Pt", "1c", 0.5, 0.5, 0], ["Pt", "2h", 0.5, 0.5, 0.2003], ["Pt", "2h", 0.5, 0.5, 0.3987], ["Zn", "1b", 0, 0, 0.5]]}}, "notes_on_the_results": {"notes": ["The relaxed crystal is itself among the listed phases, one from Alexandria."]}, "run_times": {"relaxation_and_ground_state": ["The learned potential PET-OMat, first guess at the structure, which DFT may not use (10 atoms): 8 s on 4 vCPUs (Intel Xeon).", "Our DFT code, r²SCAN single point, 22 runs: from 8 s (10 atoms, 72 k-points, spin-polarised) to 1.9 min (20 atoms, 200 k-points, spin-polarised, light settings) on 4 vCPUs, summing to 15 min.", "Our DFT code, r²SCAN single point, 7 runs (spin-polarised): from 9 s (20 atoms, 200 k-points, light settings) to 2.0 min (40 atoms, 128 k-points, light settings) on 16 vCPUs, summing to 3.6 min.", "Our DFT code, r²SCAN relaxation (10 atoms, 256 k-points, spin-polarised, 5 steps): 52 s on 4 vCPUs (Intel Xeon Platinum 8375C).", "Our DFT code, r²SCAN single point, 4 runs (spin-polarised): from 48 s (10 atoms, 392 k-points, light settings) to 4.2 min (20 atoms, 324 k-points) on 4 vCPUs, summing to 7.7 min.", "Our DFT code, r²SCAN relaxation (20 atoms, 169 k-points, spin-polarised, 6 steps): 7.0 min on 4 vCPUs (AMD EPYC 9R45).", "Our DFT code, r²SCAN single point with band energies (10 atoms, 676 k-points, bands at 198 k-points, spin-polarised): 2.2 min on 4 vCPUs (Intel Xeon Platinum 8259CL).", "Our DFT code, r²SCAN single point with density of states (10 atoms, 162 k-points, 1,296-point k-mesh for the density of states, spin-polarised): 49 s on 4 vCPUs (Intel Xeon Platinum 8175M).", "Our DFT code, r²SCAN+SOC single point with density of states (10 atoms, 162 k-points, 1,296-point k-mesh for the density of states): 2.0 min on 16 vCPUs (AMD EPYC).", "Together these used 3.8 vCPU-hours."]}}